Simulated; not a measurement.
{"formula": "RuS2", "space_group": "Pa-3", "property": "the gap's shift by zero-point motion and by warming, and its slope", "method": {"name": "the gap with temperature, starting from the crystal as relaxed in r²SCAN", "program": "VASP 6.6.1; our DFT code; the learned potential PET-OMAD; the learned potential PET-MAD", "settings": {"functional": "r2SCAN"}, "run_in": "r²SCAN", "by_quantity": ["band gap: r²SCAN's gap plus its shift to 300 K, by r²SCAN's harmonic phonons, and in part a learned potential's expansion of a structure that it relaxed and DFT didn't", "slope of the gap with temperature, zero-point shift of the gap: r²SCAN's harmonic phonons, and in part a learned potential's expansion of a structure that it relaxed and DFT didn't"], "in_general": "Second-order perturbation theory (Allen, Heine and Cardona, non-adiabatic) shifts the ground state's band edges by PBEsol's or r²SCAN's harmonic phonons, corrected for long polar waves. Thermal expansion comes from a learned potential, which relaxes the crystal itself, and its effect from the ground state's method. Anharmonicity, spin–orbit coupling and excitons are omitted. PBE's zero-point shifts mostly lie within 25% of measured ones (Miglio and others, 2020), and slopes are usually too gentle. A run that names no functional takes r²SCAN where the tool allows that for the crystal, and otherwise PBEsol. In our tests on 15 crystals, r²SCAN's zero-point shifts were 40% over measured ones at the median. PBEsol's shifts are ABINIT's or Quantum ESPRESSO 7.5's, with our own pseudopotentials. r²SCAN's are VASP's, from displaced supercells. Our scripts join the sums and work out α, the expansion, supercells' force constants and, outside ABINIT, the longest waves."}, "structure": {"cell": {"a": 5.632}, "sites": [["Ru", "4a", 0, 0, 0], ["S", "8c", 0.3878, 0.3878, 0.3878]], "relaxed_in": "r²SCAN", "starting_structure": "a measured one from the Crystallography Open Database"}, "values": {"zero-point_shift_of_the_gap_with_r²SCAN's_phonons_in_meV": -69, "shift_of_the_gap_at_300_K_from_the_static_crystal's_with_r²SCAN's_phonons_in_meV": -97, "change_of_the_gap_with_temperature_near_300_K_with_r²SCAN's_phonons_in_meV/K": -0.2, "change_of_the_gap_with_temperature_near_300_K_at_a_fixed_lattice_with_r²SCAN's_phonons_in_meV/K": -0.204, "zero-point_shift_of_the_gap_at_a_fixed_lattice_with_r²SCAN's_phonons_in_meV": -70, "shift_of_the_gap_at_300_K_at_a_fixed_lattice_with_r²SCAN's_phonons_in_meV": -99, "band_gap_at_300_K_with_r²SCAN's_phonons_in_eV": 0.77, "Fröhlich_coupling_α_of_the_more_strongly_coupled_carrier_with_r²SCAN's_phonons": 0.3}, "notes_on_the_results": {"notes": ["The gap with temperature, by the non-adiabatic theory of Allen, Heine and Cardona in VASP, with r²SCAN's electrons and harmonic phonons in the ground state's own cell. Between the ground state's band edges this calculation has a gap of 0.88 eV.", "At a fixed lattice, zero-point motion moves the valence edge (at a point near k = (0.45, 0, 0)) by +52 meV and the conduction edge (at Γ) by −18, and so the gap by −70. At 300 K these are +84, −14 and −99 meV.", "For comparison, the long-range field of polar phonons alone would bind a hole by 12 meV (α = 0.25, with ⟨√m⟩² = 1.6 electron masses), and an electron by 6 meV (α = 0.12, with ⟨√m⟩² = 0.37 electron masses). That is Fröhlich's αħω, with ε∞ = 14.5, ε₀ = 17.6 and a mean polar phonon of 49 meV. The Born charges and ε∞ are by perturbation theory in our DFT code, with r²SCAN.", "The phonons' mean energy is 38 meV. The atoms' root mean square displacements along one axis at 0 and 300 K are, in pm: S 4.1 and 5.5; Ru 2.9 and 4.8.", "The thermal expansion is by the quasi-harmonic approximation to first order, in the learned potential PET-OMAD, on a structure that the potential relaxed and DFT didn't. Put on the ground state's own cell, it changes the volume by +0.54% at 0 K and +0.86% at 300 K. In r²SCAN that moves the gap by +1 and +2 meV, with a slope of +0.004 meV/K near 300 K. A second learned potential, PET-MAD, gives its own expansion, likewise of a structure that it relaxed, by which the gap in r²SCAN moves by +4 and +7 meV, with a slope of +0.016 meV/K. Such potentials' expansions are typically 10 to 20% off measurement.", "In all, the gap lies −69 meV from the static crystal's at 0 K, and −97 meV at 300 K. Near 300 K it changes by −0.200 meV/K: −0.204 by vibrations and +0.004 by expansion. With r²SCAN's static gap of 0.87 eV, that leaves 0.77 eV at 300 K.", "The phonons were calculated in one supercell, of 48 atoms and with one wave vector for its electrons, and interpolated to a mesh of 14×14×14, with a correction for longer polar waves. Halving that mesh moves the shifts at 0 and 300 K by 3 and 1 meV, and the slope by 0.01 meV/K."], "on_the_method": {"caveats": ["A second learned potential, PET-MAD, gives its own expansion, likewise of a structure that it relaxed, by which the gap in r²SCAN moves by +4 and +7 meV, with a slope of +0.016 meV/K. Such potentials' expansions are typically 10 to 20% off measurement."]}}, "run_times": {"this_calculation": ["Our DFT code, r²SCAN single point, 8 runs (12 atoms): from 5 s (128 k-points) to 8 s (250 k-points) on 4 vCPUs (Intel Xeon), summing to 53 s.", "Our DFT code, r²SCAN DFPT permittivity and Born charges with their ground state (12 atoms, 128 k-points, 128-point k-mesh for the field's response in a reduced basis): 2.4 min on 16 vCPUs (Intel Xeon).", "The learned potential PET-OMAD, relaxation, and quasi-harmonic phonons in supercells (12-atom unit cell): 1.8 min on 4 vCPUs (AMD EPYC).", "Our DFT code, r²SCAN single point with band energies, 11 runs (12 atoms, 128 k-points): from 5 s (bands at 1 k-point) to 11 s (bands at 32 k-points) on 4 vCPUs (Intel Xeon), summing to 86 s.", "The learned potential PET-MAD, relaxation, and quasi-harmonic phonons in supercells (12-atom unit cell): 99 s on 4 vCPUs (AMD EPYC)."]}}